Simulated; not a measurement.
{"formula": "Ti8CuC4", "space_group": "C2/m", "property": "optical response and colour of a metal", "method": {"name": "r²SCAN", "program": "dft", "known_error": "In our tests on 21 metals, its reflectance near 633 nm missed the measured one by 4 percentage points in the median, but by 19 to 28 in copper, TiN and AuAl₂, and in an earlier test by 38 in VN."}, "notes": ["The spectrum is that of independent particles, without local fields or spin–orbit coupling. The free electrons' damping isn't calculated, but taken as 0.1 eV. The transitions between bands are smeared by 0.1 eV, and their lifetimes, which would smooth peaks and dips, are left out.", "A reflectance is a flat surface's at normal incidence, and the colour is that of its mirror reflection in daylight. They and ε are means over polarisations. The film is free-standing and has that mean ε, and the sunlight is AM1.5G. The sphere is far smaller than the wavelength, and a value for a range is a mean over photon energy. The dip is the lowest clear local minimum from 390 to 750 nm, and its place is only rough.", "The lowest plasmon is taken as the first energy at which ε₁ rises through zero with an ε₂ under 2, or under 5 if that zero is sharp. The strongest peak of energy loss can lie far higher. Over 8 eV ε₁ often grazes zero, so the plasmon can be many eV wide, and another zero could have counted. Its energy hasn't been tested against measurement."], "values": {"unscreened_plasma_energy_of_free_electrons_eV": 2.28, "least_unscreened_plasma_energy_over_polarisations_eV": 1.83, "polarisation_of_plasmon_and_onset": "in the direction in which the crystal conducts best", "lowest_plasmon_eV": 15.47, "interband_onset_eV": null, "reflectance_percent": {"450 nm": 41, "550 nm": 41, "633 nm": 47, "650 nm": 48}, "permittivity_at_633_nm": {"ε1": 0.23, "ε2": 13}, "dip_in_reflectance": {"wavelength_nm": 500, "reflectance_percent": 38}, "interband_ε2": {"0.5 eV": 70, "0.75 eV": 45, "1 eV": 35, "1.25 eV": 28, "1.5 eV": 22, "2 eV": 13, "3 eV": 14, "5 eV": 9.4}, "colour_CIELAB": {"L*": 70, "a*": 5, "b*": 0, "C*": 5}, "sunlight_absorbed_by_an_opaque_piece_percent": 48, "daylight_through_a_10_nm_film_percent": 36, "width_of_hyperbolic_range_eV": 0.0, "absorption_of_a_small_sphere_in_water_um2_per_um3": {"400 to 700 nm": 15, "700 to 1350 nm": 6.1}, "mean_interband_ε2_from_800_to_2500_nm": 37}, "structure": {"cell": {"a": 14.686, "b": 3.084, "c": 10.095, "beta": 131.61}, "sites": [["Ti", "4i", 0.0424, 0, 0.7286], ["Ti", "4i", 0.3031, 0, 0.9388], ["Ti", "4i", 0.3409, 0, 0.6667], ["Ti", "4i", 0.3614, 0, 0.4046], ["Cu", "2a", 0, 0, 0], ["C", "4i", 0.1489, 0, 0.4644], ["C", "4i", 0.3294, 0, 0.1692]], "relaxed_in": "r²SCAN", "starting_structure": "a calculated one from the Alexandria database"}, "ground_state": {"method": "r²SCAN", "program": "dft", "energy_above_hull_meV_per_atom": 84, "magnetic_order": "none"}, "notes_on_the_results": {"notes": ["The free electrons' plasma energy is 2.28 eV (2.7 along b, 2.2 at 19° from c and 1.8 at 23° from a). The plasmon is given for light polarised in the direction in which the crystal conducts best. That polarisation's ε₁ first rises through zero at 1.88 eV, but with an ε₂ of 12 that is too damped to count as a plasmon. The lowest zero that is sharp, or has little loss, is the plasmon at 15.47 eV.", "Up to 8 eV, the mean ε₂ of the transitions between bands has local peaks of 15 at 3.0 eV and 11 at 5.9 eV. For light polarised in the direction in which the crystal conducts best, the ε₂ of the transitions between bands is already over 1 at 0.3 eV, the lowest energy that is looked at, so no onset is given. A clear window, in which it stays under 1 just above the plasmon, is looked for only where the plasmon lies under 5 eV.", "At 633 nm, by axis, ε is −1.3 + 15i at 54° from c, 0.57 + 14i at 12° from a and 1.4 + 11i along b. Depending on the polarisation, the reflectance runs from 42 to 51%, a contrast of 9 points.", "The absorption of a small sphere of it in water has no strong, clear peak between 0.5 and 5 eV, but rises to 43 μm² per μm³ by 5 eV. The sphere's plasmon needs ε₁ near −3.5 and a small ε₂.", "From 0.3 eV, the lowest energy that is looked at, to 1.42 eV, ε₁ is negative for one polarisation and positive for another, and that is the widest of several such stretches. But to count as hyperbolic it has to be larger in size than ε₂ in both, and no such range is 0.05 eV wide. Within that stretch it comes nearest at 0.30 eV, where ε is −23 + 103i along b and 24 + 94i at 23° from a."]}, "run_times": {"this_property": ["r²SCAN single point with independent-particle optics (13 atoms, 375 k-points, 162 bands, k·p interpolation between the k-points): 50 s on 16 vCPUs (AMD EPYC)."]}}